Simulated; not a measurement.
{"formula": "TaTe2", "space_group": "Fmm2", "property": "orbital make-up of the electronic states", "method": {"name": "r²SCAN+rVV10, with Löwdin's projections of the states", "program": "our DFT code", "known_error": "In our tests on 61 crystals, our DFT code and VASP agreed within 0.05 eV on a centre and 1 point on a share nine times in ten, but another choice of orbitals often changes a share by 10 to 60% of itself, and typically moves a centre by 0.1 eV, or by 0.3 for an early metal's d and 0.7 for a metal's p."}, "notes": ["Our DFT code projects the states on free atoms' orbitals, made orthogonal by Löwdin's method, and our own script averages over energy, so counts and shares are approximate.", "A shell's centre is the mean energy of the middle 80% of its filled states, over all its element's atoms, and its marks are the means around their 10% and 90% points. Its count includes its share of the bonds, so a formally empty shell has one too.", "Energies are from the Fermi level, and states are counted down to −17 eV. A shell may have gaps between its marks, so its centre is a mean and needn't be a level. Weight in a distant band can pull a mark far out, and the centre too.", "Densities of states are of both spins, and are converged to about 5%, except beside narrow peaks and in dips. Those at the Fermi level are averaged over about 0.1 eV, so beside a steep edge they take in its tail.", "The rest of the states lies in shells that aren't named, such as most elements' outer s, or in no orbital, as between the atoms. Most metals' empty p shells aren't projected on, so their neighbours' counts and shares take in part of that weight.", "These states are calculated without spin–orbit coupling, which would split Ta 5d and Te 5p.", "The remaining notes are on the crystal's structure and ground state.", "The magnetic orders were compared without spin–orbit coupling, which is strong on Ta, and can change which is lowest.", "r²SCAN+rVV10 can give a metal moments that are too large, or that the real one lacks, and can choose the wrong order."], "caution": "The crystal's structure or ground state is in some doubt; see the notes after the results.", "values": {"filled_shells": {"Ta 5d": {"electrons_per_atom": 4.0, "centre_eV": -2.33, "lower_mark_eV": null, "upper_mark_eV": -0.4}, "Te 5s": {"electrons_per_atom": 1.8, "centre_eV": -11.14, "lower_mark_eV": -12.2, "upper_mark_eV": -7.1}, "Te 5p": {"electrons_per_atom": 4.2, "centre_eV": -2.79, "lower_mark_eV": -4.9, "upper_mark_eV": -0.9}}, "states_at_the_fermi_level_per_eV_per_atom": 0.12, "mean_states_per_eV_per_atom_in_ranges_from_the_fermi_level": {"−1.5 to 0 eV": 0.84, "−0.3 to 0 eV": 0.67, "0 to 0.3 eV": 0.36, "0 to 1.5 eV": 0.22}, "shares_at_the_fermi_level_percent": {"Ta 5d": 67, "Te 5p": 26, "Te 5s": 3, "the rest": 4}, "states_at_the_fermi_level_per_eV_per_atom_of_its_element": {"Ta 5d": 0.25, "Te 5s": 0.005, "Te 5p": 0.048}}, "structure": {"cell": {"a": 3.708, "b": 14.279, "c": 6.348}, "sites": [["Ta", "4a", 0, 0, 0], ["Te", "8c", 0, 0.1273, 0.3341]], "relaxed_in": "r²SCAN+rVV10", "starting_structure": "a calculated one from the Alexandria database"}, "ground_state": {"method": "r²SCAN+rVV10", "program": "our DFT code", "energy_above_hull_meV_per_atom": 29, "magnetic_order": "antiferromagnetic"}, "notes_on_the_results": {"notes": ["Part of Ta 5d lies far down, among the s bands, which pull its lower mark down to −7.0 eV, so that isn't given as a value.", "Within 1.5 eV of the Fermi level the density of states, per eV and atom and averaged over about 0.1 eV, is highest (1.49) at −1.35 eV. It stays above half of that from −1.83 to −0.88 eV, which reaches beyond those 1.5 eV. Within 1.5 eV of the Fermi level it is lowest (0.000) at +1.40 eV.", "The remaining notes are on the crystal's structure and ground state.", "The crystal lies 29 meV per atom above another structure of this formula, one from the Materials Project in space group C2/m.", "The ground state's bands, in r²SCAN+rVV10, touch or overlap only slightly, and that functional can close a real gap.", "Spin–orbit coupling takes the ground state's density of states at the Fermi level from 0.12 to 0.30 per eV per atom."]}, "run_times": {"this_property": ["Our DFT code, r²SCAN+rVV10 single point with density of states (12 atoms, 300 k-points, 1,944-point k-mesh for the density of states, spin-polarised): 5.8 min on 16 vCPUs (Intel Xeon)."]}}